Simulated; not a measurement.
{"formula": "K2SrP4O12", "space_group": "I-4", "property": "point defect", "of": {"defect": "interstitial O"}, "method": {"name": "HSE06 supercell at one k-point, with the atoms held where r²SCAN left them after a search in PBEsol, and corrected for its size", "program": "VASP 6.6.1, with our DFT code for the band gap and the permittivities, and pydefect 0.10.1 for the correction", "known_error": "This sort of defect wasn't checked systematically, but donors' levels deeper than 0.1 eV were 0.3 eV from measured ones on average, and anion vacancies' 0.5 eV; it binds localised holes less deeply than our study in r²SCAN, by up to 2 eV in the widest gaps."}, "notes": ["Charges from +2 to −2 were calculated, in a supercell of 76 atoms whose images lie 10.5 Å apart. There, at one k-point, VASP relaxed 18 defect structures with PBEsol, and then, with r²SCAN, the best at each charge that the defect held. A relaxation stops, often at its first step in the second functional, once it is predicted to gain under 4 meV more in the first or 8 meV in the second, and that gain is counted. One that runs out of steps may have up to 50 meV left. The size correction (after Kumagai and Oba) uses a static permittivity of 5.5 to 6.1 by axis.", "Each charge's spin was chosen in PBEsol, at a k-point that splits degenerate levels, so a higher one may be the true one. Only a few of its possible places were calculated, so a lower one may have been missed. Only the nearest neighbours are listed, so longer bonds may be left out.", "The remaining notes are on the crystal's structure and ground state.", "The gap in r²SCAN is typically 20 to 30% too narrow, by our tests."], "caution": "Some of these results are doubtful; see the notes after them.", "structure": {"cell": {"a": 7.441, "c": 10.164}, "sites": [["K", "4e", 0, 0, 0.1737], ["Sr", "2c", 0, 0.5, 0.25], ["P", "8g", 0.1586, 0.2193, 0.5338], ["O", "8g", 0.0535, 0.8045, 0.5651], ["O", "8g", 0.1134, 0.6926, 0.0415], ["O", "8g", 0.1887, 0.7521, 0.3369]], "relaxed_in": "r²SCAN", "starting_structure": "a measured one from the Crystallography Open Database"}, "values": {"host_band_gap_eV": 7.64, "stable_charges": [1, 0, -1, -2], "transition_levels": [{"charges": "+1/0", "above_valence_band_eV": 1.72, "below_conduction_band_eV": 5.92}, {"charges": "0/-1", "above_valence_band_eV": 2.98, "below_conduction_band_eV": 4.67}, {"charges": "-1/-2", "above_valence_band_eV": 3.05, "below_conduction_band_eV": 4.59}]}, "ground_state": {"method": "r²SCAN", "program": "our DFT code", "energy_above_hull_meV_per_atom": 0, "magnetic_order": "none"}, "notes_on_the_results": {"notes": ["VASP then ran HSE06 on five of the defect's structures and on the perfect cell, with the atoms held. Those are the states that were stable in r²SCAN or might become so, and the hybrid hasn't tested any other charge. The valence-band top is the perfect cell's highest level, moved by r²SCAN's step from its k-point to the true top, and the gap of 7.6 eV is HSE06's by our DFT code.", "As the Fermi level rises through the gap, the defect's charge goes from +1 to 0, then −1, then −2. (+1/0) lies 1.72 eV above the valence-band top and 5.92 eV below the conduction-band bottom. (0/−1) lies 2.98 eV above the valence-band top and 4.67 eV below the conduction-band bottom. (−1/−2) lies 3.05 eV above the valence-band top and 4.59 eV below the conduction-band bottom.", "Counting from the valence-band top, the study from r²SCAN's energies, in the same gap, has (+1/0) at 1.65 eV; (0/−1) unsettled at 1.74 eV; (−1/−2) at 4.23 eV.", "At a charge of −2, it has 2 P at 1.63 Å, and 2 P atoms have moved 1.1 to 1.2 Å towards it. At a charge of −1, with one unpaired electron and 68% of the atoms' spin on one O, it has 1 P at 1.56 Å, and one P atom has moved 1.0 Å towards it. At a charge of 0, it has 1 O at 1.49 Å and 1 P at 1.62 Å, and one O atom has moved 1.1 Å away from it. At a charge of +1, with one unpaired electron and 77% of the atoms' spin on one O, it has 1 O at 1.37 Å.", "At a charge of 0, HSE06 leaves a force of 1.3 eV/Å, net of any in the perfect cell, on an atom, so that state might gain up to some tenths of an eV by relaxing. The study in r²SCAN traps a hole 4.23 eV from the valence-band top, at a charge of −1. Methods can differ by half an eV or more on such a carrier, even on one structure.", "The charge −1 is stable by only 0.03 eV, which is within this method's error, so it may not be stable at all. HSE06 often makes so wide a gap too narrow, by a few tenths of an eV or, in the widest, by over 2 eV, so levels may lie further from one edge or both than is given, and one just inside the true gap may be missed."]}, "run_times": {"this_property": ["Our DFT code, r²SCAN single point (19 atoms, 45 k-points): 7 s on 4 vCPUs (Intel Xeon).", "Our DFT code, HSE06 single point with band energies (19 atoms, 16 k-points, bands at 1 k-point): 42 s on 16 vCPUs (Intel Xeon).", "Our DFT code, r²SCAN single point with band energies (19 atoms, 4×4×4 k-mesh, bands at 4 k-points): 13 s on 4 vCPUs (Intel Xeon).", "Our DFT code, r²SCAN DFPT Γ-point phonons, permittivity and Born charges with their ground state (19 atoms, 45 k-points): 7.2 min on 16 vCPUs (Intel Xeon).", "pydefect, finite-size charge corrections, 27 runs: 2 to 5 s each on 4 vCPUs (AMD EPYC), summing to 80 s.", "Its runs, timed or not, include those on the perfect crystal, and the semilocal search for the defect's structures."]}}